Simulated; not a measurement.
{"formula": "Cs3AsS4", "space_group": "Pnma", "property": "point defect", "of": {"defect": "S on As's site"}, "method": {"name": "HSE06 supercell at one k-point, with the atoms held where r²SCAN+rVV10 left them after a search in PBEsol, and corrected for its size", "program": "VASP 6.6.1, with our DFT code for the band gap and the permittivities, and pydefect 0.10.1 for the correction"}, "notes": ["Charges from +1 to −1 were calculated, in a supercell of 64 atoms whose images lie 13.7 Å apart. There, at one mean-value k-point, away from Γ, VASP relaxed eleven defect structures with PBEsol, and then, with r²SCAN+rVV10, the best at each charge that the defect held. A relaxation stops, often at its first step in the second functional, once it is predicted to gain under 4 meV more in the first or 8 meV in the second, and that gain is counted. One that runs out of steps may have up to 50 meV left. The size correction (after Kumagai and Oba) uses a static permittivity of 6.5 to 8.5 by axis.", "Only the nearest neighbours are listed, so longer bonds may be left out.", "The remaining notes are on the crystal's structure and ground state.", "The gap in r²SCAN+rVV10 is typically 20 to 30% too narrow, by our tests."], "caution": "Some of these results are doubtful; see the notes after them.", "values": {"host_band_gap_eV": 3.47, "stable_charges": [1, 0, -1], "transition_levels": [{"charges": "+1/0", "above_valence_band_eV": 2.42, "below_conduction_band_eV": 1.05}, {"charges": "0/-1", "above_valence_band_eV": 2.46, "below_conduction_band_eV": 1.02}]}, "structure": {"cell": {"a": 9.691, "b": 11.579, "c": 9.68}, "sites": [["Cs", "4c", 0.1577, 0.25, 0.0938], ["Cs", "8d", 0.0373, 0.5391, 0.2956], ["As", "4c", 0.2255, 0.25, 0.522], ["S", "4c", 0.018, 0.25, 0.4343], ["S", "4c", 0.2129, 0.25, 0.746], ["S", "8d", 0.1682, 0.5948, 0.9551]], "relaxed_in": "r²SCAN+rVV10", "starting_structure": "a calculated one from the Alexandria database"}, "ground_state": {"method": "r²SCAN+rVV10", "program": "our DFT code", "energy_above_hull_meV_per_atom": 0, "magnetic_order": "none"}, "notes_on_the_results": {"notes": ["VASP then ran HSE06 on three of the defect's structures and on the perfect cell, with the atoms held. Those are the states that were stable in r²SCAN or might become so, and the hybrid hasn't tested any other charge. The valence-band top is the perfect cell's highest level, moved by r²SCAN's step from its k-point to the true top, and the gap of 3.5 eV is HSE06's by our DFT code.", "As the Fermi level rises through the gap, the defect's charge goes from +1 to 0, then −1. (+1/0) lies 2.42 eV above the valence-band top and 1.05 eV below the conduction-band bottom. (0/−1) lies 2.46 eV above the valence-band top and 1.02 eV below the conduction-band bottom.", "Counting from the valence-band top, the study from r²SCAN+rVV10's energies, in the same gap, has (+1/0) at 2.09 eV; (0/−1) at 2.33 eV.", "At a charge of +1, it has 4 S at 2.00 Å, where As had 4 S at 2.17 Å. At a charge of 0, with one unpaired electron and 95% of the atoms' spin on five S, it has 4 S at 2.11 to 2.15 Å, where As had 4 S at 2.17 Å. At a charge of −1, it has 4 S at 2.06 to 2.51 Å, where As had 4 S at 2.17 Å.", "The charge 0 is stable by only 0.02 eV, which is within this method's error, so it may not be stable at all. HSE06 often makes so wide a gap too narrow, by a few tenths of an eV or, in the widest, by over 2 eV, so levels may lie further from one edge or both than is given, and one just inside the true gap may be missed."], "on_the_method": {"known_error": "This sort of defect wasn't checked systematically, but donors' levels deeper than 0.1 eV were 0.3 eV from measured ones on average, and anion vacancies' 0.5 eV."}}, "run_times": {"this_property": ["Our DFT code, r²SCAN single point (32 atoms, 8 k-points): 21 s on 4 vCPUs (Intel Xeon).", "Our DFT code, r²SCAN single point (32 atoms, 36 k-points): 8 s on 16 vCPUs (AMD EPYC).", "Our DFT code, r²SCAN single point with band energies, 3 runs (32 atoms): from 9 s (3×3×3 k-mesh, bands at 4 k-points) to 41 s (8 k-points, bands at 46 k-points) on 16 vCPUs, summing to 64 s.", "Our DFT code, HSE06 single point (32 atoms, 4 k-points): 92 s on 32 vCPUs (Intel Xeon).", "Our DFT code, r²SCAN DFPT Γ-point phonons, permittivity and Born charges with their ground state (32 atoms, 3×3×3 k-mesh, further k-points of its own for the field's response): 3.9 min on 16 vCPUs (Intel Xeon).", "pydefect, finite-size charge corrections, 12 runs: 2 to 3 s each on 4 vCPUs (AMD EPYC), summing to 28 s.", "Its runs, timed or not, include those on the perfect crystal, and the semilocal search for the defect's structures."]}}